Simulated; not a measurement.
{"formula": "Ti3Fe4P4", "space_group": "Immm", "property": "magnetic moments under pressure", "method": {"name": "r²SCAN, from cells of slightly less and more volume with the shape and atoms relaxed, at 0 K", "program": "dft", "known_error": "In our tests of r²SCAN on three strongly magnetic metals, the net moment's fall with pressure was within 12% of the measured one in two of them, but three times too small in YFe₂, and in 29 crystals whose d ln m/d ln V was 1 or more, another meta-GGA found no magnetic order in half, and typically differed by a factor of two in the rest."}, "notes": ["The remaining notes are on the crystal's structure and ground state.", "r²SCAN puts the magnetic metals Cr, Fe and Co too low in energy beside many of their compounds, so one that has been made can seem unstable, most of all where that element is among its competing phases.", "r²SCAN can give a metal moments that are too large, or that the real one lacks, and can choose the wrong order."], "caution": "Some of these results are doubtful; see the notes after them.", "values": {"log_moment_slope_with_log_volume": 8.02, "hydrostatic_bulk_modulus_GPa": 159}, "structure": {"cell": {"a": 3.571, "b": 6.338, "c": 11.825}, "sites": [["Ti", "2a", 0, 0, 0], ["Ti", "4j", 0.5, 0, 0.3823], ["Fe", "8l", 0, 0.3028, 0.3245], ["P", "4h", 0, 0.206, 0.5], ["P", "4i", 0, 0, 0.2211]], "relaxed_in": "r²SCAN", "starting_structure": "a calculated one from the Alexandria database"}, "ground_state": {"method": "r²SCAN", "program": "dft", "energy_above_hull_meV_per_atom": 80, "magnetic_order": "antiferromagnetic"}, "notes_on_the_results": {"notes": ["With 2% less and more volume (steps of 0.02 in ln V), and the shape and atoms relaxed, in the same magnetic order, the pressure changes by +3.41 and −2.93 GPa, which is a bulk modulus of 159 GPa. Each 1% of volume changes a by 0.27%, b by 0.39% and c by 0.34%.", "The integral of the spin density's size, which is 0.52 μB per atom, changes by −16.05% when squeezed and by +16.03% when stretched, so d ln m/d ln V is 8.02.", "Its elastic constants didn't settle whether the structure is mechanically stable, and these results are for it with its symmetry kept.", "The remaining notes are on the crystal's structure and ground state.", "In its magnetic order, a distortion strains the crystal by up to 0.3% and shifts atoms by up to 0.01 Å, which is averaged out in the structure that is given."]}, "run_times": {"this_property": ["r²SCAN relaxation in a fixed cell, 9 runs (22 atoms, 360 k-points, spin-polarised): from 34 s (2 steps) to 2.9 min (5 steps) on 16 vCPUs, summing to 15 min."]}}